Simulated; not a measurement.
{"formula": "Na3FeSe3", "space_group": "P2_1/c", "property": "refractive index and optical absorption", "method": {"name": "r²SCAN by independent particles, moved to HSE06's gap, without excitons, local fields, phonons or spin–orbit coupling", "program": "dft", "known_error": "We have no test on magnets, and in our tests on 54 other crystals with direct gaps over 1.2 eV, it missed the refractive index measured below the gap by 3% on average."}, "notes": ["In a magnet one shift for all transitions is crude, and those within an ion's own shell, which colour many such crystals, are missing.", "HSE06 can open a false gap in a magnetic chalcogenide, pnictide or intermetallic compound of V, Cr, Fe, Co or Ni that is really a metal, or make a real gap far too wide: in one of our tests three times the measured one.", "The onsets share the error of HSE06's gap. In our tests on 44 magnetic insulators of 3d metals, HSE06 missed the measured gap, mostly an edge of absorption, by 0.7 eV on average, and was usually too wide.", "Coordinates of k are in the reciprocal axes of the conventional cell.", "The remaining notes are on the crystal's structure and ground state.", "r²SCAN can choose the wrong magnetic order, or give one to a crystal that really has none."], "caution": "The crystal's structure or ground state is in some doubt; see the notes after the results.", "values": {"refractive_index_at_long_wavelengths": 2.24, "electronic_permittivity": 5.01, "refractive_index_at_589_nm": 2.56, "refractive_index_at_589_nm_by_polarisation": {"along b": 2.49, "at 25° from c": 2.59, "at 55° from a": 2.61}, "birefringence_at_long_wavelengths": 0.071, "birefringence_at_589_nm": 0.124, "abbe_number": null, "onset_of_direct_absorption_at_1_per_μm_eV": 2.38, "onset_above_band_gap_eV": 0.01, "onset_of_direct_absorption_at_10_per_μm_eV": 2.51, "direct_absorption_at_589_nm_per_μm": 0, "efficiency_of_an_ideal_solar_cell_0.5_μm_thick_by_direct_absorption_percent": 14.8}, "structure": {"cell": {"a": 7.423, "b": 7.15, "c": 14.949, "beta": 119.47}, "sites": [["Na", "4e", 0.005, 0.0116, 0.2777], ["Na", "4e", 0.3803, 0.0114, 0.5952], ["Na", "4e", 0.4457, 0.5106, 0.6114], ["Fe", "4e", 0.0002, 0.6312, 0.4224], ["Se", "4e", 0.0099, 0.206, 0.9254], ["Se", "4e", 0.3009, 0.2299, 0.228], ["Se", "4e", 0.301, 0.7494, 0.4256]], "relaxed_in": "r²SCAN", "starting_structure": "a measured one from the Crystallography Open Database"}, "ground_state": {"method": "r²SCAN", "program": "dft", "energy_above_hull_meV_per_atom": 0, "magnetic_order": "antiferromagnetic"}, "notes_on_the_results": {"notes": ["Every transition is moved up by 0.92 eV, which makes the least direct gap 2.37 eV, as in HSE06. That is also its band gap, to within 0.02 eV.", "The transition across r²SCAN's least direct gap, at a point near k = (0, 0.24, 0.5), is weak: its Kane energy 2|p|²/m is 0.05 eV, as a mean over polarisations. The first transition at that point whose mean Kane energy is 1 eV or more lies 2.88 eV higher.", "The polarisations' onsets lie close together: their spread, from where one reaches 1 per μm to where all do, is 0.06 eV.", "Up to 9 eV, the mean ε₂, smoothed by 0.1 eV, has 5 peaks, of which the lowest in energy and the most prominent are 6.3 at 3.0 eV, 3.1 at 4.0 eV, 5.3 at 7.3 eV and 5.6 at 8.4 eV.", "The mean index rises by 0.4651 from 656 to 486 nm, for an Abbe number of 3.4, which doesn't count, since the crystal absorbs at or near those wavelengths.", "Sunlight (AM1.5G) offers 8.0 mA/cm² above the band gap of 2.36 eV, of which a film 500 nm thick on a mirror, with no reflection at its front, absorbs 7.8. With only the radiative loss of a perfect absorber with that gap, a film's efficiency would be 14.8%.", "The remaining notes are on the crystal's structure and ground state.", "Without a U, the gap in r²SCAN of a compound with moments on an open d shell can be several times too narrow."]}, "run_times": {"this_property": ["HSE06 single point with band energies (28 atoms, 12 k-points, bands at 9 k-points, spin-polarised): 2.4 min on 32 vCPUs (AMD EPYC).", "r²SCAN single point with independent-particle optics (28 atoms, 60 k-points, 30-point k-mesh for the optics, 328 bands, k·p interpolation between the k-points, spin-polarised): 2.9 min on 16 vCPUs (AMD EPYC).", "r²SCAN single point with independent-particle optics (28 atoms, 60 k-points, 1 k-point for the optics, 62 empty bands, spin-polarised): 2.0 min on 16 vCPUs (AMD EPYC).", "Together these used 2.6 vCPU-hours."]}}